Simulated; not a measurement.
{"formula": "Ba4YNb3O12", "space_group": "Im-3m", "property": "plasma frequency and Fermi velocity", "method": {"name": "r²SCAN", "program": "The DFT code and BoltzTraP2 26.3.1", "known_error": "In our tests on 28 metals, its plasma frequencies missed the measured ones by 13% in the median and were mostly too high, most of all in the magnets Fe and FeSn, at 1.7 and 2.6 times the measured."}, "notes": ["BoltzTraP2 interpolated the bands from 35 irreducible k-points. The sums over the Fermi surface are at 300 K, without spin–orbit coupling. The plasma frequency is Drude's, unscreened. All electrons are taken to have one mean free path λ, which isn't calculated. Correlations that make electrons heavier are left out.", "These are the figures of the magnetic order that is given, and can change much with that order.", "The remaining notes are on the crystal's structure and ground state.", "Without a U, r²SCAN can turn an insulating oxide or halide with moments into a metal.", "r²SCAN can give a metal moments that are too large, or that the real one lacks, and can choose the wrong order."], "caution": "The crystal's structure or ground state is in some doubt; see the notes after the results.", "structure": {"cell": {"a": 8.339}, "sites": [["Ba", "8c", 0.25, 0.25, 0.25], ["Y", "2a", 0, 0, 0], ["Nb", "6b", 0, 0.5, 0.5], ["O", "12d", 0.25, 0, 0.5], ["O", "12e", 0.2639, 0, 0]], "relaxed_in": "r²SCAN", "starting_structure": "a calculated one from the Alexandria database"}, "values": {"plasma_frequency_eV": 2.23, "rms_fermi_velocity_1e5_m_per_s": 2.99, "resistivity_times_mean_free_path_1e-16_ohm_m2": 31.3, "spin_polarisation_of_current_percent": 63}, "ground_state": {"method": "r²SCAN", "program": "dft", "energy_above_hull_meV_per_atom": 29, "magnetic_order": "ferromagnetic", "kind_of_order_is_decided_in_this_method": false}, "notes_on_the_results": {"notes": ["The mean plasma frequency is 2.01 eV for the majority spin and 0.96 eV for the minority spin, which add in squares. In these sums the two spins have 0.25 and 0.06 states per eV and atom, with root-mean-square velocities of 3.02 and 2.87 × 10⁵ m/s. With one relaxation time, the current's spin polarisation is 63%, in favour of the majority spin.", "The remaining notes are on the crystal's structure and ground state.", "The magnetic order is undecided, since the lowest states are too close to rank with confidence.", "The ground state's Fermi level lies about 0.8 eV above a gap of about 2.8 eV, with 2 electrons between them for every 20 atoms."]}, "run_times": {"this_property": ["r²SCAN single point with band energies, 3 runs (20 atoms, 7×7×7 k-mesh, spin-polarised): from 15 s (bands at 20 k-points) to 45 s (bands at 320 k-points) on 16 vCPUs (AMD EPYC), summing to 83 s.", "BoltzTraP2, band interpolation and Boltzmann transport, 2 runs (20 atoms, 6 bands): 3 s (20 irreducible k-points) and 3 s (35 irreducible k-points) on 4 vCPUs (AMD EPYC).", "Together these used 23 vCPU-minutes."]}}